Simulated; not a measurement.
{"formula": "Ca2Al2Sn2O9", "space_group": "Pbcn", "property": "point defect", "of": {"defect": "N on O's site", "site": ["O", "4c", 0, 0.4732, 0.25]}, "method": {"name": "r²SCAN supercell at one k-point, searched from several starting structures in PBEsol, corrected for its size, and set against HSE06's band edges", "program": "VASP 6.6.1, with our DFT code for the band edges and the permittivity, and pydefect 0.10.1 for the correction", "known_error": "Twenty-four acceptors' levels were 0.26 eV from measured ones on average, and mostly too deep; formation energies were 0.5 eV off for Schottky and Frenkel pairs, nearly all in halides, and a like calculation of neutral oxygen vacancies was 0.8 eV off."}, "notes": ["N₂ and O₂ are taken as no richer than at 1000 K and 1 bar, and all else is at 0 K.", "Each charge's spin was chosen at a k-point that splits degenerate levels, and in PBEsol unless another came close there, so a higher one may be the true one. Only the nearest neighbours are listed, so longer bonds may be left out. HSE06 often makes so wide a gap too narrow, by a few tenths of an eV or, in the widest, by over 2 eV, so levels may lie further from one edge or both than is given, and one just inside the true gap may be missed. The edges' error also passes into the formation energies of charged states, and of those with a shallow or localised carrier.", "The remaining notes are on the crystal's structure and ground state.", "The gap in r²SCAN is typically 20 to 30% too narrow, by our tests."], "values": {"host_band_gap_eV": 4.84, "stable_charges": [1, 0, -1], "transition_levels": [{"charges": "+1/0", "above_valence_band_eV": 1.28, "below_conduction_band_eV": 3.55}, {"charges": "0/-1", "above_valence_band_eV": 2.9, "below_conduction_band_eV": 1.94}], "formation_energy_with_fermi_level_at_valence_band_top_eV": {"+1": 1.52, "0": 2.81, "-1": 5.7}, "formation_energy_with_fermi_level_in_mid_gap_eV": 2.81, "growth_for_these_energies": {"favours_the_defect": "most", "chemical_potentials_from_elements_at_0_K_eV": {"N": -1.03, "O": -2.99}, "in_equilibrium_with": ["N₂ gas at 1000 K and 1 bar", "elemental Sn", "solid CaAl₂O₄ from the Materials Project", "solid Ca₂SnO₄ from the Materials Project"]}, "unpaired_electrons": {"+1": 2, "0": 1, "-1": 0}, "capture_of_a_carrier": {"charge_before": -1, "captures": "hole", "zero_phonon_line_eV": 2.9, "relaxation_energy_eV": 1.07, "mean_phonon_energy_meV": 54, "huang_rhys_factor": 19.7, "classical_barrier_to_nonradiative_capture_eV": 0.78, "emission_peak_if_radiative_eV": 1.83, "emission_width_at_300_K_eV": 0.64}}, "structure": {"cell": {"a": 8.995, "b": 5.5, "c": 14.914}, "sites": [["Ca", "8d", 0.0669, 0.1376, 0.1459], ["Al", "8d", 0.1568, 0.3093, 0.5286], ["Sn", "8d", 0.1554, 0.3661, 0.834], ["O", "4c", 0, 0.4732, 0.25], ["O", "8d", 0.0146, 0.2279, 0.9259], ["O", "8d", 0.1618, 0.3089, 0.4095], ["O", "8d", 0.1674, 0.0353, 0.7723], ["O", "8d", 0.2271, 0.4199, 0.0717]], "relaxed_in": "r²SCAN", "starting_structure": "a measured one from the Crystallography Open Database"}, "ground_state": {"method": "r²SCAN", "program": "our DFT code", "energy_above_hull_meV_per_atom": 0, "magnetic_order": "none"}, "notes_on_the_results": {"notes": ["Charges from +1 to −1 were calculated, in a supercell of 120 atoms whose images lie 10.5 Å apart. There, at one mean-value k-point, away from Γ, VASP relaxed twelve defect structures with PBEsol, and then, with r²SCAN, the best at each charge that the defect held. A relaxation stops, often at its first step in the second functional, once it is predicted to gain under 4 meV more in the first or 8 meV in the second, and that gain is counted. One that runs out of steps may have up to 50 meV left. The size correction (after Kumagai and Oba) uses a static permittivity of 9.0 to 9.9 by axis. Of three sites it is on the one that is lowest at a charge of −1, by 0.51 and 1.00 eV in PBEsol. Its other charges were started only there, and on another site its levels may differ. Of the five sites that O has, only three were calculated.", "Aligned by the mean electrostatic potential, HSE06's valence-band top lies 0.83 eV below r²SCAN's, and its conduction-band bottom 0.21 eV above r²SCAN's, whose gap is 3.79 eV with the supercell's settings. These values leave out spin–orbit coupling, which hardly changes the ground state's gap. Unless it is said below, a deep level stays put while those edges move, so its depth changes by that edge's shift.", "At a charge of −1, it has 2 Sn at 2.03 Å and 2 Ca at 2.40 Å, where O had 2 Sn at 2.07 Å and 2 Ca at 2.49 Å. At a charge of 0, with one unpaired electron and 84% of the atoms' spin on one N, it has 2 Sn at 2.12 Å and 2 Ca at 2.54 Å, where O had 2 Sn at 2.07 Å and 2 Ca at 2.49 Å. At a charge of +1, with two unpaired electrons and 80% of the atoms' spin on one N, it has 2 Sn at 2.22 Å and 2 Ca at 2.81 Å, where O had 2 Sn at 2.07 Å and 2 Ca at 2.49 Å, and lies 0.3 Å off the site.", "At a charge of −1 the defect can capture a hole from the valence-band top, which frees 2.90 eV. The atoms then move, by 2.4 amu^½ Å in mass-weighted distance, and give 1.07 eV to phonons, so the emission peaks at 1.83 eV. Of that relaxation, 0.31 eV is the correction for the cell's size, mostly for the ions' polarisation beyond it. The motion and its forces are only those within the cell. By the forces that set off that motion, the phonons' mean energy is 54 meV, and so the Huang–Rhys factor is 20. That makes the band 0.57 eV wide at half its height in the cold, and 0.64 eV at 300 K. The two states' parabolas cross 0.78 eV up, which is the classical barrier to capture without light. Any error in HSE06's gap passes into these energies. Stiff modes rule the phonons' mean energy, so the Huang–Rhys factor is a lower bound. The hole is taken from its band's edge, though by this method it first traps itself in this crystal, by 0.80 eV, which would lower the zero-phonon line by as much. In our tests in GaN, this method's emission peaks were 0.15 to 0.9 eV too low."]}, "run_times": {"this_property": ["Our DFT code, HSE06 single point with band energies (60 atoms, 8 k-points, bands at 1 k-point): 2.9 min on 32 vCPUs (Intel Xeon).", "Our DFT code, r²SCAN single point with band energies (60 atoms, 30 k-points, bands at 4 k-points): 17 s on 16 vCPUs (Intel Xeon).", "Our DFT code, r²SCAN DFPT Γ-point phonons, permittivity and Born charges with their ground state (60 atoms, 12 k-points, further k-points of its own for the field's response): 10 s on one H100 GPU.", "pydefect, finite-size charge corrections, 12 runs: 2 to 3 s each on 4 vCPUs (AMD EPYC), summing to 32 s.", "Its runs, timed or not, include those on the perfect crystal, and any on an element, but not those behind its hull of competing phases."]}}